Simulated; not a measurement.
{"formula": "Y2Ru2Zn15", "space_group": "R-3m", "property": "electric field gradients and quadrupole couplings", "method": {"name": "r²SCAN", "program": "dft", "known_error": "In our tests on 74 crystals, 83 quadrupole couplings of various elements lay typically 10% from the measured ones, and within 25% four times in five, though small ones can be far off."}, "notes": ["The gradients are for atoms at rest. Vzz is the tensor's principal value of largest size. A coupling is the size of eQVzz/h, for the isotope's tabulated quadrupole moment Q (Stone, IAEA, INDC(NDS)-0833, 2021). A site's number counts its element's sites in the structure's order."], "caution": "Some of these results are doubtful; see the notes after them.", "structure": {"cell": {"a": 8.876, "c": 12.792}, "sites": [["Y", "6c", 0, 0, 0.3331], ["Ru", "6c", 0, 0, 0.0996], ["Zn", "9d", 0.5, 0, 0.5], ["Zn", "18f", 0.2865, 0, 0], ["Zn", "18h", 0.1665, 0.8335, 0.4844]], "relaxed_in": "r²SCAN", "starting_structure": "a calculated one from the Alexandria database"}, "values": {"sites": {"Y": {"Vzz_1e21_V_per_m2": -1.81, "asymmetry": 0.0}, "Ru": {"Vzz_1e21_V_per_m2": 3.87, "asymmetry": 0.0, "isotope": "101Ru", "quadrupole_coupling_size_MHz": 43.0, "highest_NQR_line_MHz": 12.9}, "Zn1": {"Vzz_1e21_V_per_m2": -4.39, "asymmetry": 0.67, "Vzz_axis": "towards a neighbouring Ru", "isotope": "67Zn", "quadrupole_coupling_size_MHz": 13.0, "highest_NQR_line_MHz": 3.62}, "Zn2": {"Vzz_1e21_V_per_m2": 1.45, "asymmetry": 0.4, "Vzz_axis": "towards a neighbouring Zn", "isotope": "67Zn", "quadrupole_coupling_size_MHz": 4.28, "highest_NQR_line_MHz": 1.25}, "Zn3": {"Vzz_1e21_V_per_m2": -2.62, "asymmetry": 0.97, "isotope": "67Zn", "quadrupole_coupling_size_MHz": 7.74, "highest_NQR_line_MHz": 2.06}}}, "ground_state": {"method": "r²SCAN", "program": "dft", "energy_above_hull_meV_per_atom": 21, "magnetic_order": "none"}, "notes_on_the_results": {"notes": ["At Y and Ru, a coarser mesh of k-points may change the gradient by up to a quarter, or by 0.04 × 10²¹ V/m² where it is small.", "Where the asymmetry is near 1, Vzz's sign and axis say little."]}, "run_times": {"this_property": ["r²SCAN single point with electric field gradients, 2 runs (19 atoms): 14 s (400 k-points) and 24 s (686 k-points) on 16 vCPUs (Intel Xeon)."]}}